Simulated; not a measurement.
{"formula": "CdCl2", "space_group": "R-3m", "property": "the gap and the moments in a hybrid functional", "method": {"name": "a hybrid functional, starting from the crystal as relaxed in r²SCAN+rVV10", "program": "dft", "settings": {"hybrid": "PBE0"}, "run_in": "PBE0", "as_run": ["The DFT code calculated the crystal as relaxed in r²SCAN+rVV10, with no atom moved, in PBE0, which has 25% exact exchange at every range, with the rest of exchange and correlation from PBE."], "in_general": "Bands and any moments are made self-consistent in the hybrid from the ground state's magnetic order, with atoms held and without spin–orbit coupling. The less a crystal screens, the more exact exchange it needs. In our tests against 125 nonmagnetic solids' measured gaps, HSE06 was mostly nearer where PBE0 gave under 5 eV, which averaged 0.5 too wide. PBE0 was nearer above. Beyond 6.5 eV both fell short. The DFT code gives the levels and the moments, and our own scripts find the band edges among them."}, "notes": ["The DFT code calculated the crystal as relaxed in r²SCAN+rVV10, with no atom moved, in PBE0, which has 25% exact exchange at every range, with the rest of exchange and correlation from PBE."], "values": {"band_gap_by_PBE0_in_eV": 5.64}, "structure": {"cell": {"a": 3.833, "c": 17.451}, "sites": [["Cd", "3a", 0, 0, 0], ["Cl", "6c", 0, 0, 0.2511]], "relaxed_in": "r²SCAN+rVV10", "starting_structure": "a measured one from the Crystallography Open Database"}, "notes_on_the_results": {"notes": ["Band gap (PBE0): 5.64 eV, indirect, from the zone-boundary point k = (0, 0.5, 1) to Γ. The least direct gap is 5.85 eV, at Γ. r²SCAN+rVV10's own gap is 4.11 eV, and its least direct gap is 4.33 eV. Here k is in the reciprocal axes of the conventional cell."]}, "run_times": {"this_calculation": ["PBE0 single point with band energies (3 atoms, 108 k-points, bands at 3 k-points): 6 s on 16 vCPUs (AMD EPYC)."]}}